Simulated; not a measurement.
{"formula": "CaLaCuSe3", "space_group": "Pnma", "property": "effective masses", "method": {"name": "r²SCAN+rVV10 without spin–orbit coupling or phonons, as the bare bands' conductivity masses, averaged over each edge's carriers at 300 K", "program": "The DFT code and BoltzTraP2 26.3.1", "known_error": "In our tests against HSE06 with spin–orbit coupling, r²SCAN's mean masses were 8% off for the electrons of 12 semiconductors and 13% off for the holes of nine, which were mostly too light."}, "notes": ["A carrier's mass is the harmonic mean over directions.", "The distance to the next band is the least at one k-point, among the states within 0.1 eV of the edge.", "Coordinates of k are in the reciprocal axes of the conventional cell.", "The remaining notes are on the crystal's structure and ground state.", "r²SCAN+rVV10 puts Cu's and Ag's filled d levels too high, so such a compound's gap is typically 0.6 to 1.1 eV too narrow, and can close."], "caution": "Some of these results are doubtful; see the notes after them.", "structure": {"cell": {"a": 11.527, "b": 4.146, "c": 11.892}, "sites": [["Ca", "4c", 0.1833, 0.25, -0.0045], ["La", "4c", 0.516, 0.25, 0.1855], ["Cu", "4c", 0.2571, 0.25, 0.7145], ["Se", "4c", 0.1185, 0.25, 0.5585], ["Se", "4c", 0.283, 0.25, 0.3146], ["Se", "4c", 0.4476, 0.25, 0.6303]], "relaxed_in": "r²SCAN+rVV10", "starting_structure": "a calculated one from the Open Quantum Materials Database"}, "values": {"electron_mass_mₑ": 1.0, "electron_masses_by_direction_mₑ": {"along b": 0.56, "along a": 1.5, "along c": 2.2}, "electron_density_of_states_mass_mₑ": 1.5, "effective_density_of_conduction_states_at_300_K_per_cm3": 4.8e+19, "conduction_bottom_at": "Γ", "distance_to_the_next_conduction_band_eV": 0.06, "hole_mass_mₑ": 0.71, "hole_masses_by_direction_mₑ": {"along c": 0.4, "along a": 1.0, "along b": 1.4}, "hole_density_of_states_mass_mₑ": 0.75, "effective_density_of_valence_states_at_300_K_per_cm3": 1.6e+19, "valence_top_at": "Γ", "distance_to_the_next_valence_band_eV": 0.15}, "ground_state": {"method": "r²SCAN+rVV10", "program": "dft", "energy_above_hull_meV_per_atom": 29, "magnetic_order": "none"}, "notes_on_the_results": {"notes": ["With spin–orbit coupling the conduction bottom is at a point near k = (0, 0, 0.17), so the electrons' masses may differ from these.", "The remaining notes are on the crystal's structure and ground state.", "The crystal's relaxation moved far from the starting structure."]}, "run_times": {"this_property": ["r²SCAN+rVV10 single point with band energies, 6 runs (24 atoms, 20 k-points): from 20 s (bands at 24 k-points) to 2.3 min (bands at 202 k-points) on 16 vCPUs (Intel Xeon), summing to 8.2 min.", "r²SCAN+rVV10 single point with band energies (24 atoms, 20 k-points, bands at 1 k-point): 36 s on 4 vCPUs (Intel Xeon).", "BoltzTraP2, band interpolation and Boltzmann transport (24 atoms, 12 bands, 413 irreducible k-points): 10 s on 4 vCPUs (AMD EPYC).", "Together these used 2.2 vCPU-hours."]}}